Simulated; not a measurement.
{"formula": "Ge2SiS6", "space_group": "Ibam", "property": "dielectric response", "method": {"name": "r²SCAN perturbation theory, at 0 K", "program": "dft", "known_error": "In our tests against measurements, in r²SCAN, electronic permittivities of main-group and closed-shell compounds were typically 4% too high (65 crystals)."}, "notes": ["The indices and the reflectance, at normal incidence, hold well below the gap and above the vibrations, and the polarisability is by Clausius and Mossotti's relation. A single permittivity is a mean over directions, and the single index and the reflectance follow from the mean electronic permittivity. The principal indices are listed lowest first, and the birefringence is their spread.", "Tensors have x along a and y in the plane of a and b, and a Born tensor is that of the atom at its site's listed position, with a row for each direction of the field. An element's sites are numbered in the structure's order.", "The listed frequencies are harmonic, at Γ and transverse, with each degenerate set given once, and a negative one is imaginary. Stability away from Γ wasn't calculated.", "The remaining notes are on the crystal's structure and ground state.", "The gap in r²SCAN is typically 20 to 30% too narrow, by our tests."], "values": {"static_permittivity": null, "electronic_permittivity": 5.29, "ionic_permittivity": null, "refractive_index": 2.3, "principal_refractive_indices": [2.27, 2.285, 2.342], "birefringence": 0.072, "reflectance_below_the_gap": 0.155, "electronic_polarisability_Å3_per_formula_unit": 30.4, "static_permittivity_tensor": null, "electronic_permittivity_tensor": [[5.15, 0, 0], [0, 5.22, 0], [0, 0, 5.48]], "born_charges_e": [{"site": "Ge", "mean": 3.1, "tensor": [[2.98, 0.95, 0], [-1.18, 3.07, 0], [0, 0, 3.27]]}, {"site": "Si", "mean": 3.02, "tensor": [[2.48, 0, 0], [0, 2.83, 0], [0, 0, 3.75]]}, {"site": "S1", "mean": -1.48, "tensor": [[-2.15, -0.73, 0], [-0.98, -1.62, 0], [0, 0, -0.68]]}, {"site": "S2", "mean": -1.57, "tensor": [[-1.03, -0.35, 0.22], [-0.1, -1.43, 0.77], [0.28, 0.99, -2.24]]}], "infrared_active_frequencies_cm-1": [62, 103, 132, 133, 134, 155, 162, 228, 238, 314, 343, 350, 378, 383, 391, 412, 468, 513, 599], "permittivity_that_each_adds": null, "other_optical_frequencies_cm-1": [-30, 21, 73, 75, 77, 82, 109, 119, 119, 125, 135, 141, 146, 162, 166, 175, 209, 251, 306, 343, 350, 355, 369, 377, 386, 391, 394, 432, 432, 480, 492, 560], "highest_polar_longitudinal_frequency_cm-1": 613}, "structure": {"cell": {"a": 5.983, "b": 12.701, "c": 11.409}, "sites": [["Ge", "8j", 0.0899, 0.1688, 0], ["Si", "4a", 0, 0, 0.25], ["S", "8j", 0.2175, 0.3344, 0], ["S", "16k", 0.2416, 0.0902, 0.1565]], "relaxed_in": "r²SCAN", "starting_structure": "a calculated one from the Alexandria database"}, "ground_state": {"method": "r²SCAN", "program": "dft", "energy_above_hull_meV_per_atom": 52, "magnetic_order": "none"}, "notes_on_the_results": {"notes": ["The static permittivity is too unsure to count as a result. A vibration at Γ is imaginary, at 30i cm⁻¹, so in r²SCAN the crystal would distort, unless zero-point motion or heat holds it. The ions' response holds only at a minimum. Moving the atoms along the vibration at 30i cm⁻¹ would lower the space group to C2/c. As calculated, the static permittivity would be 6.56 along a, 8.07 along b and 9.47 along c, with a mean of 8.03.", "The lowest optical vibration's kinetic energy is 92% S, and the highest one's 66% Si and 34% S.", "By site, the lowest vibration's kinetic energy is 86% S2.", "The structure's symmetry forbids piezoelectricity.", "The remaining notes are on the crystal's structure and ground state.", "The crystal's relaxation began in space group C2/c with 18 atoms in the primitive cell, and ended within 0.03 Å of the higher symmetry of space group Ibam."]}, "run_times": {"this_property": ["r²SCAN DFPT Γ-point phonons, permittivity and Born charges with their ground state (18 atoms, 45 k-points, further k-points of its own for the field's response): 78 s on 16 vCPUs (AMD EPYC)."]}}